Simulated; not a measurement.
{"formula": "SrLaFeO4", "space_group": "I4mm", "property": "band gap and magnetic moments under pressure", "method": {"name": "r²SCAN+U (U = 2.5 eV on Fe), from cells of slightly less and more volume with the shape and atoms relaxed, at 0 K", "program": "dft", "known_error": "In our tests of r²SCAN on nine mostly stiff crystals without moments, the gap's dE/d ln V was on average 1.0 eV from the measured one and its dE/dP 7 meV per GPa, though a soft crystal's error per GPa can be many times that, and those tests say nothing of a magnet's slopes."}, "notes": ["The remaining notes are on the crystal's structure and ground state.", "In our tests on oxides, the gap in r²SCAN with a U missed measured ones by 0.5 eV on average, and was about as often too wide as too narrow.", "r²SCAN+U can choose the wrong magnetic order, or give one to a crystal that really has none."], "structure": {"cell": {"a": 3.885, "c": 12.613}, "sites": [["Sr", "2a", 0, 0, 0], ["La", "2a", 0, 0, 0.2836], ["Fe", "2a", 0, 0, 0.6361], ["O", "2a", 0, 0, 0.4713], ["O", "2a", 0, 0, 0.8092], ["O", "4b", 0, 0.5, 0.1477]], "relaxed_in": "r²SCAN+U (U = 2.5 eV on Fe)", "starting_structure": "a calculated one from the Materials Project"}, "values": {"gap_slope_with_pressure_meV_per_GPa": -9.8, "gap_slope_with_log_volume_eV": 1.47, "least_direct_gap_slope_with_log_volume_eV": 1.4, "log_moment_slope_with_log_volume": 0.12, "hydrostatic_bulk_modulus_GPa": 151}, "ground_state": {"method": "r²SCAN+U", "program": "dft", "energy_above_hull_meV_per_atom": 11, "band_gap_eV": 2.62, "magnetic_order": "antiferromagnetic"}, "notes_on_the_results": {"notes": ["With 2% less and more volume (steps of 0.02 in ln V), and the shape and atoms relaxed, in the same magnetic order, the pressure changes by +3.15 and −2.88 GPa, which is a bulk modulus of 151 GPa. Each 1% of volume changes a by 0.36% and c by 0.27%.", "The r²SCAN+U gap changes by −32 meV when squeezed and by +27 meV when stretched, so dE/d ln V is 1.47 eV and dE/dP is −9.8 meV per GPa.", "The least direct gap changes by −31 meV when squeezed and by +25 meV when stretched, so its dE/d ln V is 1.40 eV and its dE/dP is −9.3 meV per GPa.", "The integral of the spin density's size, which is 0.65 μB per atom, changes by −0.26% when squeezed and by +0.24% when stretched, so d ln m/d ln V is 0.12.", "The remaining notes are on the crystal's structure and ground state.", "The crystal lies 11 meV per atom above another structure of this formula, one from our own calculations in space group P4/nmm."]}, "run_times": {"this_property": ["r²SCAN+U relaxation in a fixed cell, 6 runs (14 atoms, 200 k-points, spin-polarised): from 13 s (2 steps) to 37 s (5 steps) on 16 vCPUs (AMD EPYC), summing to 2.8 min.", "r²SCAN+U single point with band energies, 3 runs (14 atoms, 200 k-points, bands at 48 k-points, spin-polarised): 17 to 24 s each on 16 vCPUs (AMD EPYC), summing to 60 s.", "Together these used 60 vCPU-minutes."]}}